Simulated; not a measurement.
{"formula": "PtSc6Se3S2", "space_group": "C2/m", "property": "orbital make-up of the electronic states", "method": {"name": "r²SCAN, with Löwdin's projections of the states", "program": "our DFT code", "known_error": "In our tests on 61 crystals, our DFT code and VASP agreed within 0.05 eV on a centre and 1 point on a share nine times in ten, but another choice of orbitals often changes a share by 10 to 60% of itself, and typically moves a centre by 0.1 eV, or by 0.3 for an early metal's d and 0.7 for a metal's p."}, "notes": ["Our DFT code projects the states on free atoms' orbitals, made orthogonal by Löwdin's method, and our own script averages over energy, so counts and shares are approximate.", "A shell's centre is the mean energy of the middle 80% of its filled states, over all its element's atoms, and its marks are the means around their 10% and 90% points. Its count includes its share of the bonds, so a formally empty shell has one too.", "Energies are from the Fermi level, and states are counted down to −12 eV, or −17 for Sc 3d, Se 4p and S 3p. A shell may have gaps between its marks, so its centre is a mean and needn't be a level. Weight in a distant band can pull a mark far out, and the centre too.", "Densities of states are of both spins, and are converged to about 5%, except beside narrow peaks and in dips. Those at the Fermi level are averaged over about 0.1 eV, so beside a steep edge they take in its tail.", "The rest of the states lies in shells that aren't named, such as most elements' outer s, or in no orbital, as between the atoms. Most metals' empty p shells aren't projected on, so their neighbours' counts and shares take in part of that weight.", "The d shell of Sc is wide enough to take in part of the neighbours' states, so its weight in the filled states and at the Fermi level can be too high.", "These states are calculated without spin–orbit coupling, which would split Pt 5d and Se 4p."], "structure": {"cell": {"a": 16.715, "b": 3.753, "c": 7.722, "beta": 103.52}, "sites": [["Pt", "2a", 0, 0, 0], ["Sc", "4i", 0.1637, 0, 0.0963], ["Sc", "4i", 0.1716, 0, 0.5718], ["Sc", "4i", 0.4969, 0, 0.7618], ["Se", "2c", 0, 0, 0.5], ["Se", "4i", 0.3309, 0, 0.169], ["S", "4i", 0.3316, 0, 0.6627]], "relaxed_in": "r²SCAN", "starting_structure": "a calculated one from the Alexandria database"}, "values": {"filled_shells": {"Pt 5d": {"electrons_per_atom": 9.0, "centre_eV": -3.95, "lower_mark_eV": -4.9, "upper_mark_eV": -3.3}, "Sc 3d": {"electrons_per_atom": 1.9, "centre_eV": -3.14, "lower_mark_eV": null, "upper_mark_eV": -0.3}, "Se 4p": {"electrons_per_atom": 4.8, "centre_eV": -4.79, "lower_mark_eV": -6.4, "upper_mark_eV": -3.4}, "S 3p": {"electrons_per_atom": 4.8, "centre_eV": -5.56, "lower_mark_eV": -6.7, "upper_mark_eV": -4.3}}, "states_at_the_fermi_level_per_eV_per_atom": 0.52, "mean_states_per_eV_per_atom_in_ranges_from_the_fermi_level": {"−1.5 to 0 eV": 0.33, "−0.3 to 0 eV": 0.48, "0 to 0.3 eV": 0.52, "0 to 1.5 eV": 0.83}, "shares_at_the_fermi_level_percent": {"Sc 3d": 79, "Se 4p": 4, "Pt 5d": 2, "S 3p": 1, "the rest": 14}, "states_at_the_fermi_level_per_eV_per_atom_of_its_element": {"Pt 5d": 0.11, "Sc 3d": 0.82, "Se 4p": 0.077, "S 3p": 0.039}}, "ground_state": {"method": "r²SCAN", "program": "our DFT code", "energy_above_hull_meV_per_atom": 57, "magnetic_order": "none"}, "notes_on_the_results": {"notes": ["Part of Sc 3d lies far down, among the s bands, which pull its lower mark down to −8.3 eV, so that isn't given as a value.", "Within 1.5 eV of the Fermi level the density of states, per eV and atom and averaged over about 0.1 eV, is highest (1.63) at the upper end of that range. Unaveraged, it is under 0.002, as in a gap or a very light band, from about −2.67 to −1.42 eV."]}, "run_times": {"this_property": ["Our DFT code, r²SCAN single point with density of states (12 atoms, 500 k-points, 2,916-point k-mesh for the density of states): 75 s on 16 vCPUs (AMD EPYC)."]}}